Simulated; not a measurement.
{"fragment": "CCN", "formula": "C2N", "face": "NbSi₂(10-12)", "about": "Part of a survey of atoms and small clusters of C, B, Si and P, some with N or O, which a precursor or co-reactant might leave in the thermal atomic layer deposition of NbSi2 on itself. The slab was cut from the crystal at rev-vdW-DF2's lattice (a = 4.810, c = 6.607 Å), and is 7.6 Å thick, with its lowest 52% of atoms held and Si outermost. In rev-vdW-DF2 it had the lowest surface energy, by only 1 to 3%, of 24 endings of 6 low-index faces that aren't polar, each in its smallest cell, at chemical potentials midway between those of the film's equilibria with its two neighbouring solids. In rev-vdW-DF2's tests of this slab with Cl, CO and an adatom, a finer k-mesh than the energies' moved an energy of adsorption by up to 0.006 eV (0.5%), a wider cell (where the site was the same) by 0.01 eV (1.0%), and more held layers by 0.03 eV (2.5%), where the percentages are of those energies' mean size.", "method": "Plane-wave PAW DFT. rev-vdW-DF2 made the structures and vibrations, from starts that learned potentials proposed, and r²SCAN+rVV10, optB88-vdW and RPBE are single points on those structures. optB88-vdW is close kin to rev-vdW-DF2, so their agreement shows little, and RPBE has no dispersion, so it binds large fragments too weakly. A star marks what is adsorbed. Each fragment is alone in its cell on a clean face, where a film that grows is crowded and rough. Energies are electronic, with no zero-point energy unless they say so. The slab is Nb27Si60, with its lowest 45 atoms held, in a cell of 1.53 nm² by 22.5 Å, with a dipole correction. Its k-mesh is 2×2 shifted for structures and 3×3 shifted for energies, which are extrapolated from a Gaussian smearing of 0.2 eV. Each energy had a search for lower electronic states. rev-vdW-DF2's also tested for a magnet, and the other methods have spin only where it found one. Free molecules and solids were relaxed in rev-vdW-DF2 too, in cells and meshes of their own, and each method has one cutoff for them and the slab. Atoms count as bonded within 1.22 times the sum of their covalent radii plus 0.1 Å, and hollows of different stacking aren't told apart. Wavenumbers are with the slab held still, so by the reduced mass the stretch of a bond to one of its atoms is too low, by up to about half where that atom is much the lighter.", "search": "The learned potential PET-MAD relaxed 112 starts, which were made by docking it at random sites. It then tried 64 changes to the lowest. Another learned potential relaxed 144 more starts. DFT relaxed 4 of the proposed structures.", "known_errors": ["Against 9 binding energies of H, O and small molecules on Ru, Rh and Ir, derived from measurements, the mean absolute error was 0.33 eV (29% of the mean size) in rev-vdW-DF2, 0.49 (43%) in r²SCAN+rVV10, 0.33 (29%) in optB88-vdW and 0.29 (25%) in RPBE. In rev-vdW-DF2, all of them were too strong. RPBE's error is mostly that of NH₃ and two alkanes, which it binds too weakly or not at all. In rev-vdW-DF2, 7 differences between them of over 0.2 eV (0.61 on average) were 25% off, and 100% had the right sign. So rev-vdW-DF2 missed our pass mark (0.2 eV and 25%, with differences under 50% off and 85% right in sign). Trends between faces are barely tested. No measured case had a halogen, a precursor or a large ligand, or was on Mo or a compound.", "No measured case had B, Si, P, a bare cluster or a C–C scission, and the error in an energy of formation grows with each atom.", "A random 75 early fragments were searched again, about three times as hard and from another seed. In rev-vdW-DF2 that found a state over 0.1 eV lower (3% of a mean formation energy) in 6 of them, by at most 0.8 eV. The larger ones among them had had about 50 to 65 starts on PET-MAD, where later ones have 112."], "formation_energy_eV": {"reaction": "2 CH4(g) + NH3(g) → CCN* + 5.5 H2(g)", "rev-vdW-DF2": 2.96, "r²SCAN+rVV10": 3.48, "optB88-vdW": 2.87, "RPBE": 4.04, "range": "1.17 eV, 35% of their mean size (0.61 eV without RPBE)", "signs": "agree"}, "in_rev-vdW-DF2": {"bonded": "C to 1 Nb and 2 Si; C to 2 Nb; N to 2 Nb and 1 Si", "bonds_to_the_slab_Å": {"C1–Si(s)": [1.89, 1.97], "C1–Nb(s)": [2.31], "C2–Nb(s)": [2.26, 2.3], "N3–Si(s)": [1.81], "N3–Nb(s)": [2.19, 2.35]}, "own_bonds_Å": {"C1–C2": 1.44, "C2–N3": 1.35}, "bader_charge_e": -2.86, "bader_charges_e": {"C1": -1.43, "C2": 0.11, "N3": -1.54}, "work_function_eV": {"clean": 4.98, "with_it": 4.86}, "d_band_centre_of_the_bonded_atoms_when_clean_eV": 0.6, "largest_move_of_a_slab_atom_Å": 1.07, "wavenumbers_cm-1": "340 371 443 458 517 554 704 989 1277", "poses_and_their_eV_above_it_on_the_structures_mesh": [["C to 1 Nb and 2 Si; C to 2 Nb; N to 2 Nb and 1 Si", 0.0], ["C to 2 Nb and 1 Si; C to 1 Nb; N to 1 Nb and 1 Si", 0.04], ["C to 1 Nb and 2 Si; C to 2 Nb; N to 1 Nb and 1 Si", 0.31], ["C to 1 Nb and 2 Si; C to 1 Nb; N to 2 Nb", 0.38]], "structure_Å": "C1 0.00 0.00 0.24; C2 0.91 -1.11 0.19; N3 0.65 -2.43 0.09; Nb(s) -0.38 -1.25 -1.65; Si(s) 0.61 1.57 -0.61; Si(s) -1.96 0.04 0.19; Nb(s) 2.52 -2.21 -1.03; Si(s) -0.71 -3.62 -0.10"}, "notes_on_the_results": {"doubts": ["It moves an atom of the slab by 1.07 Å, so it doesn't simply lie on the face as that was cut."]}, "run_times": ["a search for a fragment's poses with the learned potential PET-MAD (90 atoms): 403 s on 16 vCPUs (AMD EPYC).", "relaxations with a learned potential, and not DFT (90 atoms): 7 s on one shared H100.", "rev-vdW-DF2 relaxation of a slab, 5 runs (87 to 90 atoms): 33 to 286 s each on 16 vCPUs (AMD EPYC, Intel Xeon).", "rev-vdW-DF2 single point on a slab, with a search for lower electronic states, 4 runs (87 to 90 atoms): 16 to 241 s each on 16 vCPUs (AMD EPYC).", "r²SCAN+rVV10 single point on a slab, with a search for lower electronic states, 2 runs (87 to 90 atoms): 126 to 194 s each on 16 vCPUs (AMD EPYC, Intel Xeon).", "optB88-vdW single point on a slab, with a search for lower electronic states, 2 runs (87 to 90 atoms): 36 to 63 s each on 16 vCPUs (AMD EPYC, Intel Xeon).", "RPBE single point on a slab, with a search for lower electronic states, 2 runs (87 to 90 atoms): 31 to 54 s each on 16 vCPUs (AMD EPYC, Intel Xeon).", "rev-vdW-DF2 force constants of an adsorbate by finite differences in the DFT code (90 atoms): 255 s on 16 vCPUs (AMD EPYC)."]}